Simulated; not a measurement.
{"material": "amorphous Sn₅₅Ga₂₅Si₂₀ oxide", "nominal_atomic_percent": {"Ga": 8.7, "O": 65.22, "Si": 6.96, "Sn": 19.13}, "how_its_cells_were_made": "The learned potential PET-MAD-S 1.6 cooled 6 melts of about 100 atoms (starting temperature 3200 to 3800 K) at 71 to 83 K/ps, with its pressure corrected to DFT's, to 45% of their starting temperature, and then to 300 K in a few ps. VASP, in r²SCAN+rVV10 without spin, then relaxed each glass's atoms and volume at 0 K. Springs kept the hot anions from pairing. So fast a quench leaves more disorder than a real glass has, and the composition may really crystallise or unmix.", "cell": "Number 5 of 6. One cell's values scatter about the glass's.", "atoms_in_the_cell": {"Ga": 10, "O": 67, "Si": 7, "Sn": 19}, "structure": {"method": "A learned potential's quench, last relaxed in r²SCAN+rVV10 by our DFT code.", "cubic_cell_side_angstrom": 10.748, "positions_angstrom": {"Ga": [[6.73, 1.33, 6.91], [0.39, 9.11, 10.16], [9.79, 0.21, 4.8], [0.25, 4.54, 7.82], [9.19, 6.63, 8.86], [5.22, 7.83, 8.38], [9.69, 3.59, 4.37], [8.35, 9.68, 8.7], [4.36, 4.14, 2.04], [6.78, 10.72, 3.5]], "O": [[3.75, 2.06, 9.49], [7.86, 2.72, 7.58], [6.41, 0.95, 5.11], [6.14, 6.12, 3.76], [8.21, 7.02, 5.17], [4.54, 2.6, 1.12], [3.92, 7.51, 7.11], [9.91, 7.73, 2.16], [9.3, 3.29, 2.51], [7.63, 1.38, 2.46], [0.54, 2.34, 0.91], [5.02, 5.68, 1.25], [3.68, 0.08, 5.29], [0.12, 6.44, 7.88], [6.49, 5.36, 6.35], [2.84, 4.65, 0.38], [0.11, 5.42, 1.04], [4.95, 0.69, 2.97], [7.17, 4.41, 0.91], [5.48, 3.41, 3.45], [5.27, 6.85, 9.94], [1.6, 6.36, 5.48], [1.49, 6.69, 2.75], [1.45, 7.75, 0.47], [1.83, 0.79, 8.12], [8.35, 9.96, 4.23], [10.02, 9.35, 5.97], [10.63, 0.97, 3.32], [1.08, 3.46, 9.28], [10.29, 1.87, 7.76], [4.13, 4.96, 5.42], [9.94, 4.02, 6.31], [6.08, 0.85, 10.65], [4.34, 9.28, 9.4], [9.46, 4.72, 8.88], [7.49, 5.8, 9.75], [6.04, 8.74, 6.97], [9.54, 10.27, 0.88], [8.0, 4.48, 4.32], [2.56, 1.59, 2.46], [0.69, 0.7, 5.68], [9.7, 7.84, 10.25], [2.63, 6.19, 9.13], [7.28, 9.13, 10.11], [7.08, 7.1, 1.33], [3.78, 0.03, 0.7], [1.54, 8.83, 8.63], [9.05, 1.96, 5.3], [6.13, 3.21, 9.52], [0.64, 3.97, 3.87], [7.93, 10.6, 7.14], [4.6, 4.69, 8.1], [2.85, 4.47, 2.96], [8.4, 8.0, 7.86], [2.78, 2.44, 4.93], [1.98, 4.4, 7.1], [4.37, 8.23, 1.3], [6.03, 9.05, 4.4], [3.83, 7.84, 4.13], [5.52, 0.86, 8.17], [10.11, 10.27, 8.9], [1.25, 0.04, 10.58], [1.58, 9.63, 3.33], [6.7, 9.47, 1.97], [5.4, 2.88, 6.36], [2.0, 8.85, 6.11], [9.06, 2.1, 10.41]], "Si": [[5.42, 1.78, 9.5], [7.2, 5.8, 4.94], [3.98, 1.25, 1.77], [9.27, 2.6, 6.81], [5.12, 4.48, 6.59], [6.46, 5.96, 0.3], [0.43, 6.93, 1.56]], "Sn": [[5.55, 9.73, 0.27], [4.69, 1.89, 4.75], [7.29, 3.39, 2.65], [9.57, 1.38, 1.67], [7.99, 8.81, 5.96], [0.69, 10.12, 7.18], [0.23, 1.63, 9.62], [2.28, 4.45, 5.02], [4.42, 9.0, 5.7], [1.95, 7.13, 7.43], [8.49, 8.59, 1.04], [2.97, 4.07, 9.02], [1.24, 3.99, 1.8], [1.87, 0.68, 4.09], [2.98, 0.04, 9.52], [3.36, 6.73, 0.2], [7.98, 3.72, 9.72], [5.54, 7.75, 2.88], [1.81, 7.93, 4.23]]}}, "density": {"method": "The volume that VASP's r²SCAN+rVV10 gave after the learned potential's quench.", "known_error": "It was 4% from the measured density (root mean square) in 45 oxide glasses and dense films.", "g_per_cm3": 5.65}, "thermal_conductivity": {"method": "Calculated by the harmonic theory of Allen and Feldman, in r²SCAN+rVV10 without spin, by our plane-wave PAW DFT code. That relaxed the cell's atoms again at its volume, to 0.003 eV/Å, and found its force constants by perturbation theory, at 500 eV and Γ. They were interpolated to 4×4×4 wavevectors, with the long-ranged forces of the Born charges. A mode's diffusivity sums its couplings to the others by the heat flux, and we gave that sum's delta function a Gaussian's standard deviation of 1.2 meV, which is four spacings of the lower half of the modes. The modes have Bose–Einstein statistics, and the structure is frozen at every temperature. Anharmonicity, the long free paths of sound waves, any electrons' heat and a film's interfaces are left out.", "known_error": "It usually reads low, and it failed its check on films. For about 55 bulk oxide glasses at room temperature, it gave a median 0.8 of the measured value, and 0.65 to 1.1 for eight in ten. About a quarter of those were measured as diffusivities, which we multiplied by our own heat capacities. For 19 oxide and nitride films the median was 0.8 too, but that range was 0.5 to 1.6, and it predicted the changes between one laboratory's films no better than assuming none. In–Zn and In–Ga–Zn oxides read 0.45 to 0.75, and no oxide of Hf or Zr could be checked. Other temperatures are nearly unchecked, and the cold values can be much lower still, as Si₃N₄'s was at 100 K.", "at_300_k_w_per_m_k": 0.801, "along_x_y_and_z_at_300_k_w_per_m_k": [0.831, 0.787, 0.784], "by_temperature_w_per_m_k": {"100 K": 0.423, "150 K": 0.571, "200 K": 0.675, "250 K": 0.748, "300 K": 0.801, "400 K": 0.866, "500 K": 0.902, "600 K": 0.924}}, "dielectric_response": {"method": "Perturbation theory in r²SCAN+rVV10 by our DFT code, on a shifted 2×2×2 mesh, with the ions' part from the harmonic modes at Γ. One soft mode can dominate that part in a cell.", "known_error": "These weren't themselves checked against measurements. In 356 oxide cells both constants were a median 2% above those of a method in VASP, whose static constant erred by about 25% against measured oxides. That one was 1.6 to 1.8 times too high for five of nine films with much La or Zr, and only 0.4 to 0.6 of the four highest measured constants, those of Nb₂O₅, SrTa₂O₆, LaLuO₃ and a bismuth borate.", "electronic_dielectric_constant": 3.84, "static_dielectric_constant": 12.3, "mean_born_charges_e": {"Ga": 3.11, "O": -1.98, "Si": 3.38, "Sn": 4.1}}, "run_times": ["r²SCAN+rVV10 relaxation, perturbation theory with a field and Allen–Feldman sums in our DFT code (103 atoms): 686 s on 16 vCPUs (AMD EPYC)."]}